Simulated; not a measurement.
{"formula": "Sc2CuIn", "space_group": "P4/mmm", "property": "Bader charges", "method": {"name": "r²SCAN, with Bader's analysis of the density", "program": "our DFT code", "known_error": "In our tests on over 100 crystals, our DFT code's and VASP's mean charges of an element differed by 0.01 e in the median, and by about 0.3 e at most, in perchlorates, where our DFT code's match a calculation with all the electrons."}, "notes": ["A Bader charge is not an oxidation state: in a salt it's usually smaller, and in an alloy it also counts how the atoms share the space.", "Our own script averages the atoms' charges, and gives any maximum of the density on a bond between two like atoms of a non-metal or metalloid to those atoms.", "Electrons between the atoms, as in an electride, count as an atom's unless the density has a maximum there."], "caution": "The crystal's structure or ground state is in some doubt; see the notes after the results.", "structure": {"cell": {"a": 3.319, "c": 7.14}, "sites": [["Sc", "2g", 0, 0, 0.2177], ["Cu", "1c", 0.5, 0.5, 0], ["In", "1d", 0.5, 0.5, 0.5]], "relaxed_in": "r²SCAN", "starting_structure": "a calculated one from the Alexandria database"}, "values": {"mean_charges_e": {"Sc": 1.44, "Cu": -1.58, "In": -1.29}, "mean_basin_volumes_Å3": {"Sc": 12.4, "Cu": 23.4, "In": 30.4}}, "ground_state": {"method": "r²SCAN", "program": "our DFT code", "energy_above_hull_meV_per_atom": 27, "magnetic_order": "none"}, "notes_on_the_results": {"notes": ["The remaining notes are on the crystal's structure and ground state.", "Learned potentials relaxed some other structures of this formula and put them higher, and DFT didn't calculate them, so one may still be lower."]}, "run_times": {"this_property": ["Our DFT code, r²SCAN single point with Bader charges (4 atoms, 2,700 k-points): 18 s on 4 vCPUs (AMD EPYC)."]}}